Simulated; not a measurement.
{"formula": "Cs2MgCl4", "space_group": "Pnma", "property": "electric field gradients and quadrupole couplings", "method": {"name": "r²SCAN+rVV10", "program": "dft", "known_error": "In our tests on 74 crystals, 83 quadrupole couplings of various elements lay typically 10% from the measured ones, and within 25% four times in five, though small ones can be far off."}, "notes": ["The gradients are for atoms at rest. Vzz is the tensor's principal value of largest size. A coupling is the size of eQVzz/h, for the isotope's tabulated quadrupole moment Q (Stone, IAEA, INDC(NDS)-0833, 2021). A site's number counts its element's sites in the structure's order.", "The remaining notes are on the crystal's structure and ground state.", "A real form can lie above another if it is made at high pressure or temperature. DFT can also misrank two forms, as r²SCAN puts rutile above anatase, and hcp Co above bcc.", "The gap of a halide in r²SCAN+rVV10 is typically 25 to 35% too narrow, by our tests."], "caution": "Some of these results are doubtful; see the notes after them.", "values": {"sites": {"Cs1": {"Vzz_1e21_V_per_m2": -4.54, "asymmetry": 0.87, "isotope": "133Cs", "quadrupole_coupling_size_MHz": 0.377, "highest_NQR_line_MHz": 0.074}, "Cs2": {"Vzz_1e21_V_per_m2": 2.98, "asymmetry": 0.03, "isotope": "133Cs", "quadrupole_coupling_size_MHz": 0.247, "highest_NQR_line_MHz": 0.053}, "Mg": {"Vzz_1e21_V_per_m2": 0.29, "asymmetry": 0.72, "isotope": "25Mg", "quadrupole_coupling_size_MHz": 1.41, "highest_NQR_line_MHz": 0.392}, "Cl1": {"Vzz_1e21_V_per_m2": 4.71, "asymmetry": 0.03, "Vzz_axis": "towards a neighbouring Mg", "isotope": "35Cl", "quadrupole_coupling_size_MHz": 9.31, "highest_NQR_line_MHz": 4.66}, "Cl2": {"Vzz_1e21_V_per_m2": 4.3, "asymmetry": 0.21, "Vzz_axis": "towards a neighbouring Mg", "isotope": "35Cl", "quadrupole_coupling_size_MHz": 8.5, "highest_NQR_line_MHz": 4.28}, "Cl3": {"Vzz_1e21_V_per_m2": 3.89, "asymmetry": 0.13, "Vzz_axis": "towards a neighbouring Mg", "isotope": "35Cl", "quadrupole_coupling_size_MHz": 7.69, "highest_NQR_line_MHz": 3.85}}}, "structure": {"cell": {"a": 9.783, "b": 7.346, "c": 12.96}, "sites": [["Cs", "4c", 0.0234, 0.25, 0.1749], ["Cs", "4c", 0.3628, 0.25, 0.9046], ["Mg", "4c", 0.2673, 0.25, 0.5776], ["Cl", "4c", 0.0032, 0.25, 0.9015], ["Cl", "4c", 0.1881, 0.25, 0.4087], ["Cl", "8d", 0.1722, -0.0049, 0.6534]], "relaxed_in": "r²SCAN+rVV10", "starting_structure": "a measured one from the Crystallography Open Database"}, "ground_state": {"method": "r²SCAN+rVV10", "program": "dft", "energy_above_hull_meV_per_atom": 30, "magnetic_order": "none"}, "notes_on_the_results": {"notes": ["By Löwdin's projections, Cl1's p orbital along the axis of Vzz holds 1.84 electrons, and the two across it 1.89 each on average; Cl2's p orbital along the axis of Vzz holds 1.84 electrons, and the two across it 1.88 each on average; Cl3's p orbital along the axis of Vzz holds 1.84 electrons, and the two across it 1.88 each on average. These counts move charge from anions to cations, so they compare only between sites with like neighbours, and to about 0.03 electron. In our tests an imbalance of under 0.2 electron followed the gradient poorly.", "Where the asymmetry is near 1, Vzz's sign and axis say little.", "The remaining notes are on the crystal's structure and ground state.", "Another structure of this formula, one built by analogy with a form of Cs₂CaCl₄, in space group I4/mmm, lies 28 meV per atom below the crystal."]}, "run_times": {"this_property": ["r²SCAN+rVV10 single point with electric field gradients (28 atoms, 54 k-points): 17 s on 16 vCPUs (AMD EPYC).", "r²SCAN+rVV10 single point (28 atoms, 54 k-points): 24 s on 16 vCPUs (AMD EPYC).", "Together these used 11 vCPU-minutes."]}}